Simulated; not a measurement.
{"formula": "ZnSnO3", "space_group": "R3c", "property": "large polarons", "method": {"name": "r²SCAN, by Fröhlich's model and Feynman's solution of it, from the band masses, the Born charges and the vibrations at Γ", "program": "our DFT code", "known_error": "In our tests on six simple semiconductors and halides, the electrons' coupling lay within 20% of the value that follows from measurements in five (listed by Devreese, arXiv:cond-mat/0004497) and was half of it in CuCl (whose measured phonon we took from memory), and holes, edges of d or f bands and compounds of Pb, Bi or Po weren't tested."}, "notes": ["Spin–orbit coupling is left out. Where the edge is made of the p, d or f levels of Sn, it can change a mass severalfold, and the other values change with the mass.", "Masses are in electron masses, at the polar phonons' energy from each band edge, and α is the Fröhlich coupling. The model leaves out short-range forces, which can trap a carrier whatever its α.", "The remaining notes are on the crystal's structure and ground state.", "The gap of an oxide of Zn, Cd, In or tetravalent Sn in r²SCAN is often half the real one."], "caution": "Some of these results are doubtful; see the notes after them.", "values": {"electron_frohlich_coupling": 1.19, "electron_polaron_binding_meV": 75, "electron_polaron_mass_m_e": 0.28, "hole_frohlich_coupling": 4.73, "hole_polaron_binding_meV": 314, "hole_polaron_mass_m_e": 13, "mean_longitudinal_polar_phonon_meV": 62}, "structure": {"cell": {"a": 5.27, "c": 14.021}, "sites": [["Zn", "6a", 0, 0, 0], ["Sn", "6a", 0, 0, 0.2179], ["O", "18b", 0.0358, 0.3569, 0.2876]], "relaxed_in": "r²SCAN", "starting_structure": "a calculated one from the Materials Project"}, "ground_state": {"method": "r²SCAN", "program": "our DFT code", "energy_above_hull_meV_per_atom": 32, "magnetic_order": "none"}, "notes_on_the_results": {"notes": ["ε∞ is 4.33 and ε₀ is 15.8, and 1/ε∞ − 1/ε₀, as a mean over directions, is 0.166. The longitudinal polar modes that screen most lie between 33 and 87 meV.", "Electrons, at Γ: the conductivity mass is 0.23, and α uses ⟨√m⟩² = 0.23. Summed over the polar modes, α is 1.19, and with a mean phonon of 62 meV the length √(ħ/2mω) is 16.5 Å. The polaron is bound by 75.4 meV, and its mass is 0.28.", "Holes, at Γ: the conductivity mass is 3.4, and α uses ⟨√m⟩² = 3.5, over 2 bands. Summed over the polar modes, α is 4.73, and with a mean phonon of 62 meV the length √(ħ/2mω) is 4.2 Å. The polaron is bound by 314 meV, and its mass is 13. The bands' mixing, which is left out, would make the polaron heavier. By direction and band, the masses run from about 0.93 to 9.0 or more, so one mass stands for them only roughly. So heavy a carrier, with so short a length, may really be a small polaron, which this model doesn't describe.", "The remaining notes are on the crystal's structure and ground state.", "Only estimates put some other structures of this formula higher, so one may still be lower. They rest partly on a stored DFT result in VASP's r²SCAN+rVV10, shifted by a fit to the scale of our DFT code's r²SCAN, and partly on a structure that a learned potential relaxed, and DFT didn't."]}, "run_times": {"this_property": ["Our DFT code, r²SCAN DFPT Γ-point phonons, permittivity and Born charges with their ground state (10 atoms, 5×5×5 k-mesh, 6×6×6 k-mesh for the field's response in a reduced basis): 2.8 min on 16 vCPUs (AMD EPYC).", "Our DFT code, r²SCAN single point with band energies (10 atoms, 108 k-points, bands at 56 k-points): 6 s on 4 vCPUs (AMD EPYC).", "Together these used 45 vCPU-minutes."]}}